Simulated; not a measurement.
{"formula": "Sc5Zn4In", "space_group": "P4/mmm", "property": "relaxed structure and formation energy", "method": {"name": "r²SCAN", "program": "dft", "known_error": "On alloys and other crystals with few anions or none in our tests, it missed measured formation enthalpies by 0.05 eV per atom and volumes by 1.5% on average. Its competing phases and elements may have used any of our builds. Put on one zero, their energies agreed within 0.13 meV per atom in nine of ten, but about one magnetic run in fifty ended in another state."}, "notes": ["The hull is built from a list of measured and predicted phases of these elements, in the same method. Most of those were relaxed by a learned potential and then loosely by DFT, which in a few left the potential's cell as it was.", "In our tests the cohesive energies of 22 transition metals missed by 0.4 eV per atom on average, and a compound carries its elements' errors in proportion.", "The states at the Fermi level are averaged over about 0.1 eV.", "A label such as Sc1 counts that element's sites, in the structure's order.", "The formation energy is relative to hcp Sc (ferromagnetic in r²SCAN, unlike the real metal; the moments lower that metal by about 40 meV per Sc atom), hcp Zn and tetragonal In.", "Our list of phases has no other structure of this formula, so none was compared."], "caution": "Some of these results are doubtful; see the notes after them.", "values": {"formation_energy_eV_per_atom": -0.437, "energy_above_hull_meV_per_atom": 0, "cohesive_energy_eV_per_atom": 3.28, "band_gap_eV": 0.0, "states_at_fermi_level_per_eV_per_atom": 0.63, "unenhanced_sommerfeld_coefficient_mJ_per_K2_per_mol_of_atoms": 1.49, "density_g_per_cm3": 5.19, "volume_Å3_per_atom": 19.22, "magnetic_order": "antiferromagnetic", "kind_of_order_is_decided_in_this_method": false, "net_moment_μB_per_formula_unit": 0.0, "dimensions_of_bonding": 3, "is_polar": false, "nearest_neighbours_Å": {"Sc–Zn": 2.86, "Sc–In": 3.09}, "neighbours": {"Sc1": "8 Zn at 2.90 Å and 6 Sc (2 at 3.33 and 4 at 3.34 Å)", "Sc2": "8 Zn (4 at 2.86 and 4 at 2.87 Å) and 6 Sc (1 at 3.31, 1 at 3.33 and 4 at 3.34 Å)", "Sc3": "4 Zn at 2.90 Å, 4 In at 3.09 Å and 5 Sc (1 at 3.31 and 4 at 3.34 Å)", "Zn1": "8 Sc (4 at 2.87 and 4 at 2.90 Å) and 6 Zn (1 at 3.26, 4 at 3.34 and 1 at 3.38 Å)", "Zn2": "8 Sc (4 at 2.86 and 4 at 2.90 Å) and 5 Zn (1 at 3.26 and 4 at 3.34 Å)", "In": "8 Sc at 3.09 Å and 4 In at 3.34 Å"}, "shortest_distances_of_other_pairs_Å": {"Zn–In": 3.69}, "lowest_mixture_of_other_formulas": [{"formula": "Sc3Zn2In", "space_group": "P4/mmm", "share_of_atoms": 0.6, "formation_energy_eV_per_atom": -0.457, "structure_is_from": "Alexandria"}, {"formula": "ScZn", "space_group": "Pm-3m", "share_of_atoms": 0.4, "formation_energy_eV_per_atom": -0.407, "structure_is_from": "the Materials Project"}], "energy_above_that_mixture_meV_per_atom": 0}, "structure": {"cell": {"a": 3.335, "c": 17.28}, "sites": [["Sc", "1a", 0, 0, 0], ["Sc", "2g", 0, 0, 0.1926], ["Sc", "2g", 0, 0, 0.3841], ["Zn", "2h", 0.5, 0.5, 0.0978], ["Zn", "2h", 0.5, 0.5, 0.2862], ["In", "1d", 0.5, 0.5, 0.5]], "relaxed_in": "r²SCAN", "before_relaxation": {"source": "a guess, made by putting other elements into a known structure and scaling its cell", "space_group": "P4/mmm", "cell": {"a": 3.405, "c": 17.094}, "sites": [["Sc", "1a", 0, 0, 0], ["Sc", "2g", 0, 0, 0.2033], ["Sc", "2g", 0, 0, 0.4059], ["Zn", "2h", 0.5, 0.5, 0.1018], ["Zn", "2h", 0.5, 0.5, 0.3045], ["In", "1d", 0.5, 0.5, 0.5]]}}, "notes_on_the_results": {"notes": ["DFT reaches this structure both by itself and after a learned potential has taken the relaxation's first steps. No distortion of lower symmetry was looked for, except any that an order of spins or orbitals brings, so the crystal may be unstable against one.", "The relaxed crystal is itself among the listed phases, one from Alexandria.", "The magnetic order is undecided, since the lowest states are too close to rank with confidence. DFT often gives a metal weak moments that the real one lacks, so this one's may not be real."]}, "run_times": {"relaxation_and_ground_state": ["The learned potential PET-MAD, first guess at the structure, which DFT may not use (10 atoms): 12 s on 4 vCPUs (AMD EPYC).", "r²SCAN single point, 12 runs: from 9 s (10 atoms, 162 k-points, light settings) to 65 s (20 atoms, 81 k-points, spin-polarised, light settings) on 4 vCPUs (AMD EPYC), summing to 4.7 min.", "r²SCAN single point, 11 runs (spin-polarised): from 13 s (10 atoms, 484 k-points) to 26 s (20 atoms, 98 k-points, light settings) on 16 vCPUs (AMD EPYC), summing to 3.5 min.", "r²SCAN relaxation, 2 runs (10 atoms): 9 s (484 k-points, 4 steps) and 13 s (256 k-points, spin-polarised, 5 steps) on 16 vCPUs (AMD EPYC).", "r²SCAN relaxation (10 atoms, 72 k-points, 7 steps): 15 s on 4 vCPUs (AMD EPYC).", "r²SCAN single point with band energies (20 atoms, 242 k-points, bands at 108 k-points, spin-polarised): 43 s on 16 vCPUs (AMD EPYC).", "Together these used 94 vCPU-minutes."]}}